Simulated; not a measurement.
{"formula": "Eu4As2O", "space_group": "I4/mmm", "property": "Mössbauer parameters", "of": {"nucleus": "151Eu"}, "method": {"name": "r²SCAN+rVV10", "program": "dft", "known_error": "In our tests its isomer shifts missed 26 measured ones by 1.3 mm/s on average, of a range of 14."}, "notes": ["The parameters are for atoms at rest. Velocities are for the γ ray of 21.54 keV. The coupling is eQVzz, for the ground level's tabulated quadrupole moment Q of +903 mb (Stone, IAEA, INDC(NDS)-0833, 2021). A site's number counts its element's sites in the structure's order.", "The isomer shift is against EuF₃, from the density at the nucleus by a straight line that is fitted to the measured shifts of 26 sites. It spreads the shifts of Eu(II) about half as widely again as they are measured. For Eu(III) it has held only in oxides and a fluoride. Beside Cl and Br, r²SCAN left that ion partly divalent, and its shift 4 mm/s too low. We haven't compared this nucleus's calculated couplings with measured ones.", "Spin–orbit coupling is left out, which can move the gradients at and beside Eu. In our tests it moved some heavy elements' by next to nothing, and Bi's in Bi₂Se₃ by over half.", "The gradients are those of the magnetic state, whose order, uneven filling of the orbitals or slight distortion can give a site a gradient or an asymmetry that the structure's symmetry forbids.", "In a metal, Eu that is really trivalent or of intermediate valence can come out too nearly divalent, with a shift that is several mm/s too low.", "The remaining notes are on the crystal's structure and ground state.", "r²SCAN can make the volume of a compound of divalent Eu 5% too small."], "caution": "The crystal's structure or ground state is in some doubt; see the notes after the results.", "structure": {"cell": {"a": 4.71, "c": 15.83}, "sites": [["Eu", "4c", 0, 0.5, 0], ["Eu", "4e", 0, 0, 0.1725], ["As", "4e", 0, 0, 0.3647], ["O", "2a", 0, 0, 0]], "relaxed_in": "r²SCAN+rVV10", "starting_structure": "a measured one from the Crystallography Open Database"}, "values": {"sites": {"Eu1": {"isomer_shift_mm_per_s": -7.6, "quadrupole_coupling_mm_per_s": -35.07, "Vzz_1e21_V_per_m2": -27.9, "asymmetry": 0.06, "Vzz_axis": "at right angles to c (towards a neighbouring O)"}, "Eu2": {"isomer_shift_mm_per_s": -11.0, "quadrupole_coupling_mm_per_s": -10.16, "Vzz_1e21_V_per_m2": -8.08, "asymmetry": 0, "Vzz_axis": "along c (along its bonds to As and O)"}}, "mean_isomer_shift_mm_per_s": -9.3}, "ground_state": {"method": "r²SCAN+rVV10", "program": "dft", "energy_above_hull_meV_per_atom": 3, "magnetic_order": "ferromagnetic"}, "notes_on_the_results": {"notes": ["No hyperfine field is given, since in our tests at Eu and Gd its contact part was 3 to 8 times the whole measured field.", "The remaining notes are on the crystal's structure and ground state.", "Its volume ends 6% smaller than in the measured structure from which it began, which is beyond the usual error.", "r²SCAN puts europium's filled 4f states too high, which often closes a gap, and then makes its magnetic order unreliable. In that functional the crystal's electrons nearly fill whole bands, so the real one may well be a semiconductor.", "r²SCAN+rVV10 can choose the wrong magnetic order in a metal."]}, "run_times": {"this_property": ["r²SCAN+rVV10 single point with electric field gradients, 2 runs (7 atoms, spin-polarised): 46 s (1,125 k-points) and 2.5 min (2,352 k-points) on 16 vCPUs."]}}